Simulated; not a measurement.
{"formula": "Sc4TiAs5", "space_group": "I4/m", "property": "electric field gradients and quadrupole couplings", "method": {"name": "r²SCAN", "program": "dft", "known_error": "In our tests on 74 crystals, 83 quadrupole couplings of various elements lay typically 10% from the measured ones, and within 25% four times in five, though small ones can be far off."}, "notes": ["The gradients are for atoms at rest. Vzz is the tensor's principal value of largest size. A coupling is the size of eQVzz/h, for the isotope's tabulated quadrupole moment Q (Stone, IAEA, INDC(NDS)-0833, 2021). A site's number counts its element's sites in the structure's order."], "caution": "Some of these results are doubtful; see the notes after them.", "values": {"sites": {"Sc": {"Vzz_1e21_V_per_m2": 0.61, "asymmetry": 0.26, "isotope": "45Sc", "quadrupole_coupling_size_MHz": 3.24, "highest_NQR_line_MHz": 0.688}, "Ti": {"Vzz_1e21_V_per_m2": 1.73, "asymmetry": 0.0, "isotope": "49Ti", "quadrupole_coupling_size_MHz": 10.3, "highest_NQR_line_MHz": 2.22}, "As1": {"Vzz_1e21_V_per_m2": 6.24, "asymmetry": 0.0, "Vzz_axis": "along c (towards a neighbouring Ti)", "isotope": "75As", "quadrupole_coupling_size_MHz": 46.9, "highest_NQR_line_MHz": 23.5}, "As2": {"Vzz_1e21_V_per_m2": 2.29, "asymmetry": 0.24, "Vzz_axis": "at right angles to c (along its bonds to Sc and Ti)", "isotope": "75As", "quadrupole_coupling_size_MHz": 17.2, "highest_NQR_line_MHz": 8.69}}}, "structure": {"cell": {"a": 8.546, "c": 5.408}, "sites": [["Sc", "8h", 0.1996, 0.4029, 0], ["Ti", "2a", 0, 0, 0], ["As", "2b", 0, 0, 0.5], ["As", "8h", 0.0981, 0.7075, 0]], "relaxed_in": "r²SCAN", "starting_structure": "a calculated one from the Alexandria database"}, "ground_state": {"method": "r²SCAN", "program": "dft", "energy_above_hull_meV_per_atom": 29, "magnetic_order": "none"}, "notes_on_the_results": {"notes": ["By Löwdin's projections, As1's p orbital along the axis of Vzz holds 1.32 electrons, and the two across it 1.38 each on average; As2's p orbital along the axis of Vzz holds 1.36 electrons, and the two across it 1.38 each on average. These counts move charge from anions to cations, so they compare only between sites with like neighbours, and to about 0.03 electron. In our tests an imbalance of under 0.2 electron followed the gradient poorly.", "At Sc and Ti, a coarser mesh of k-points may change the gradient by up to a quarter, or by 0.04 × 10²¹ V/m² where it is small."]}, "run_times": {"this_property": ["r²SCAN single point with electric field gradients, 2 runs (10 atoms): 14 s (1,215 k-points) and 20 s (2,048 k-points) on 16 vCPUs (AMD EPYC).", "r²SCAN single point (10 atoms, 500 k-points): 32 s on 4 vCPUs (AMD EPYC).", "Together these used 11 vCPU-minutes."]}}